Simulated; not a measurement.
{"formula": "CaLa2Zn6", "space_group": "P6/mmm", "property": "relaxed structure and formation energy", "method": {"name": "r²SCAN", "program": "dft", "known_error": "On alloys and other crystals with few anions or none in our tests, it missed measured formation enthalpies by 0.05 eV per atom and volumes by 1.5% on average. Its competing phases and elements may have used any of our builds. Put on one zero, their energies agreed within 0.13 meV per atom in nine of ten, but about one magnetic run in fifty ended in another state."}, "notes": ["The hull is built from a list of measured and predicted phases of these elements, in the same method. Most of those were relaxed by a learned potential and then loosely by DFT, which in a few left the potential's cell as it was.", "The states at the Fermi level are averaged over about 0.1 eV.", "The formation energy is relative to fcc Ca, double hcp La and hcp Zn.", "Our list of phases has no other structure of this formula, so none was compared."], "structure": {"cell": {"a": 7.856, "c": 3.775}, "sites": [["Ca", "1a", 0, 0, 0], ["La", "2c", "1/3", "2/3", 0], ["Zn", "6k", 0.328, 0, 0.5]], "relaxed_in": "r²SCAN", "before_relaxation": {"source": "a calculated one from the Alexandria database", "space_group": "P6/mmm", "cell": {"a": 7.996, "c": 3.675}, "sites": [["Ca", "1a", 0, 0, 0], ["La", "2c", "1/3", "2/3", 0], ["Zn", "6k", 0.3287, 0, 0.5]]}}, "values": {"formation_energy_eV_per_atom": -0.349, "energy_above_hull_meV_per_atom": 24, "cohesive_energy_eV_per_atom": 2.44, "band_gap_eV": 0.0, "states_at_fermi_level_per_eV_per_atom": 0.59, "unenhanced_sommerfeld_coefficient_mJ_per_K2_per_mol_of_atoms": 1.4, "density_g_per_cm3": 5.85, "volume_Å3_per_atom": 22.42, "magnetic_order": "none", "dimensions_of_bonding": 3, "is_polar": false, "nearest_neighbours_Å": {"Zn–Zn": 2.58, "Ca–Zn": 3.19, "La–Zn": 3.24}, "neighbours": {"Ca": "12 Zn at 3.19 Å and 2 Ca at 3.77 Å", "La": "12 Zn at 3.24 Å and 2 La at 3.77 Å", "Zn": "3 Zn (2 at 2.58 and 1 at 2.70 Å), 2 Ca at 3.19 Å and 4 La at 3.24 Å"}, "lowest_mixture_of_other_formulas": [{"formula": "CaLaZn4", "space_group": "Imm2", "share_of_atoms": 0.667, "formation_energy_eV_per_atom": -0.359, "structure_is_from": "OQMD"}, {"formula": "LaZn2", "space_group": "Imma", "share_of_atoms": 0.333, "formation_energy_eV_per_atom": -0.4, "structure_is_from": "the Materials Project"}], "energy_above_that_mixture_meV_per_atom": 24}, "notes_on_the_results": {"notes": ["DFT reaches this structure both by itself and after a learned potential has taken the relaxation's first steps. No distortion of lower symmetry was looked for, except any that an order of spins or orbitals brings, so the crystal may be unstable against one.", "The relaxed crystal is itself among the listed phases, one from Alexandria.", "No lower state came from starting with parallel or opposed spins. The first, coarse run had moments, which died in the relaxation."]}, "run_times": {"relaxation_and_ground_state": ["The learned potential PET-MAD, first guess at the structure, which DFT may not use (9 atoms): 12 s on 4 vCPUs (AMD EPYC).", "r²SCAN single point, 9 runs (9 atoms): from 7 s (250 k-points, light settings) to 15 s (54 k-points, spin-polarised) on 4 vCPUs (AMD EPYC), summing to 97 s.", "r²SCAN single point, 3 runs (18 atoms, spin-polarised, light settings): from 7 s (5×5×5 k-mesh) to 20 s (180 k-points) on 16 vCPUs (AMD EPYC), summing to 34 s.", "r²SCAN relaxation, 2 runs (9 atoms, 250 k-points, spin-polarised, 6 steps): 12 to 15 s each on 16 vCPUs (AMD EPYC).", "r²SCAN relaxation (9 atoms, 128 k-points, 4 steps): 13 s on 4 vCPUs (AMD EPYC).", "r²SCAN single point with band energies (9 atoms, 275 k-points, bands at 128 k-points): 7 s on 16 vCPUs (AMD EPYC).", "Together these used 26 vCPU-minutes."]}}